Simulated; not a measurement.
{"what": "the Si 2p and O 1s XPS lines at a defect", "defect": "a vacancy of O", "place": "0.2 Å into the amorphous SiO₂ from interface 1, Si(110) under SiO₂", "stack": "SiO₂ on Si(110)", "series": ["XPS lines: the O vacancy in a stack of SiO₂ on Si(110), by its depth at interface 1, Si(110) under SiO₂"], "model": "The clean cell has 231 atoms and is 10.9 × 11.5 Å in the plane. It repeats 19 Å of Si and 12 Å of amorphous SiO₂, with no vacuum. In the plane the Si has r²SCAN's lattice constant (a = 5.444 Å). The film is one small, fully bonded network of about 2.3 g/cm³, which stands in for the glass. The channel's atoms with one, two and three bonds to O number 10, 1 and 0 at interface 1, and 10, 0 and 0 at interface 2. The cell is one of 48 networks that were annealed by switching bonds under a model of springs, with six H atoms on chosen sorts of site. The learned potential PET-MAD relaxed the lowest, and r²SCAN chose among eight for a low energy, a clean gap, a small field in the channel and a usual density. The cell was aged until 47 anneals and pushes with PET-MAD proposed nothing that r²SCAN put 0.01 eV lower. r²SCAN then relaxed its atoms and its period. A real interface has many local structures, and this is only one.", "method": "XPS binding energies by ΔSCF in VASP 6.6.1, with plane waves to 420 eV and PAW potentials, in the screened hybrid HSE06, the meta-GGA r²SCAN and the GGA PBEsol, each self-consistent. A binding energy is the total energy with one core electron taken from one atom, less the ground state's, with the atoms held. The valence electrons relax about the hole. The hole is spherical and has no spin, and the other core electrons are frozen, so there are no multiplets, spin–orbit splittings, satellites or widths. The structures were relaxed beforehand in our DFT code's HSE06. The runs have the one k-point (¼, ¼, ¼). The electron leaves the cell, and the hole's periodic images are removed by this study's own solution of Komsa and Pasquarello's model, with the layers' calculated optical permittivities. That leaves a lone hole at its nearest interface, with the thick layer on each side going on for ever, and with any layer of under 8.5 Å between them as it is. No layer has free carriers. The defect has the lowest form that a search found near its site, from starts that were built by rule or proposed by learned potentials. It's named as it was built, and its bonds show what it became. Only a few of the added and near atoms have a hole. Most near ones were picked for a bond to an added atom or for the largest change of their potential in our DFT code, so they aren't typical. Each charge has the spin that a search for lower electronic states found in our DFT code, and keeps it with the hole. Of the charges that stayed at the defect, those given are up to three that HSE06 has lowest as the Fermi level crosses the gap of Si, with the one at its top, and the neutral one of a bare O vacancy. None under −4 was tried, and those over +4 only for some impurities and added protons. The defect's own images are removed by that model too, with static permittivities, and its cell is lined up with the clean stack at the far atoms. The PAW files are H, O and Si_GW. VASP's warning from BRMIX comes once, as a charged cell's run starts from neutral atoms' densities, and is harmless there. Where mixing didn't settle, a run went on by direct minimisation, and any error from FEXCP is that first try's.", "known_errors": "Against measurements, this study's HSE06 values (r²SCAN's at metals) were off on average by 0.32 eV (28.4%) in 55 shifts of atoms at interfaces or defects (with the right sign in 50 of the 51 of 0.3 eV or more), 0.33 eV (12.1%) in 16 shifts between layers (with the right sign in 16 of the 16 of 0.3 eV or more) and 0.42 eV (42% of a typical shift of 1 eV) in 38 lines counted from another element's or from a metal's Fermi level. Our marks are 25% with nine right signs in ten for each of the first two groups, and 0.5 eV for the third. By those, the first misses. Without GeO₂'s values, whose miss led us to change Ge's PAW file, the first group was 0.29 eV (26.6%) off, and the first misses. 49 more measured values have no calculated one. A measured peak's assignment to a bonding is itself often inferred, and some were measured on another shell, as Ga's and Ge's 3d. Of the shifts in the first two groups, Si's 36 were 0.20 eV (10.8%) off; O's 12 were 0.50 eV (32.1%) off. As a test of the frozen core, HSE06's shifts between gas molecules were set against all-electron ΔSCF in PySCF: Si 2p was, on average over 5 shifts, 0.26 eV (12%) too large; O 1s was, on average over 15 shifts, 0.02 eV (1%) off. In r²SCAN, a cell of twice the area moved six shifts in three clean stacks by up to 0.04 eV (4% of a shift of 1 eV), and a 4 × 4 mesh of k-points by up to 0.01. A shift between two layers includes this model's interface dipole. Its error can only be judged from the band offsets, which have the functional's own error too. In our DFT code's HSE06 its barrier for holes from Si into amorphous SiO₂, as a mean over its interfaces, is 0.91 eV (20%) under the median of 4 laboratories' measurements. Over this study's defects the size checks average 0.02, 0.03 and 0.07 eV at charges 0, ±1 and ±2 (about 9, 3 and 6% of the initial-state changes), though far-reaching forms have none. At ±3 and ±4, where few have one, the correction for the defect's images averages 0.4 eV (25%). No higher charge has one, so those are the least sure. ", "conventions": "A shift is positive where the binding energy is higher, and counts from a layer's mean line in the clean stack: Si 2p from that of the Si and O 1s from that of the amorphous SiO₂. A mean line is that of the layer's regular inner atoms, with their mean initial state and the mean screening of up to three of them. A shift's initial-state part is that of the core's Kohn–Sham level in the ground state, and its final-state part is the rest, which comes from how the hole is screened. Each binding energy is calculated as a difference from the same line in a gas, and put on an absolute scale by the measured Si 2p at 107.3 eV in SiH₄ (as given in Ozaki, arXiv:1607.05544, 2016) and O 1s at 539.9 eV in H₂O (as given in Huang, J. Chem. Theory Comput., 20, 7990, 2024). A shift uses no measured value. The valence edge of Si is its bulk's, at the layer's middle in the clean stack, in each functional's own bands, and a crystal's includes spin–orbit coupling. Its distance from this cell's last filled level is our DFT code's, with r²SCAN's for PBEsol. A measurement from the Fermi level is higher by that level's height over the edge. An IAO charge is an atom's charge in our DFT code's intrinsic atomic orbitals, in HSE06, without the hole. Atoms keep their numbers in the clean stack. A depth counts from the plane that divides two layers, which an interface's own atoms can lie on either side of. Both interfaces are Si(110) under SiO₂. Added atoms follow the last. A change is an atom's binding energy with the defect, less its own in the clean stack. Places in Å count from the defect's centre, with z across the layers. A size check is what a cell of twice the area, relaxed again, would add to a line's initial-state part, going by the potential at that atom in our DFT code's HSE06. The values don't include it.", "mean_lines_of_the_clean_stack": [{"line": "Si 2p", "layer": "Si", "inner_atoms": 72, "of_which_a_hole_counts_in_the_mean": 1, "shift_eV": "the zero", "Si 2p binding energy from the valence edge of Si, eV": {"HSE06": 99.14, "r²SCAN": 99.28, "PBEsol": 99.59}, "standard_deviation_of_their_initial_state_shifts_in_PBEsol_eV": 0.04, "slope_of_the_layer's_initial_state_shifts_along_z_in_PBEsol_eV_per_nm": 0.02, "part of the line that is screening by the other layers, in the continuum model, eV": 0.02}, {"line": "Si 2p", "layer": "amorphous SiO₂", "inner_atoms": 17, "of_which_a_hole_counts_in_the_mean": 3, "shift_eV": {"HSE06": 3.9, "r²SCAN": 4.02, "PBEsol": 3.65}, "Si 2p binding energy from the valence edge of Si, eV": {"HSE06": 103.04, "r²SCAN": 103.3, "PBEsol": 103.24}, "standard_deviation_of_their_initial_state_shifts_in_PBEsol_eV": 0.13, "slope_of_the_layer's_initial_state_shifts_along_z_in_PBEsol_eV_per_nm": 0.04, "part of the line that is screening by the other layers, in the continuum model, eV": -0.26}, {"line": "O 1s", "layer": "amorphous SiO₂", "inner_atoms": 34, "of_which_a_hole_counts_in_the_mean": 3, "shift_eV": "the zero", "O 1s binding energy from the valence edge of Si, eV": {"HSE06": 532.06, "r²SCAN": 532.38, "PBEsol": 532.55}, "standard_deviation_of_their_initial_state_shifts_in_PBEsol_eV": 0.11, "slope_of_the_layer's_initial_state_shifts_along_z_in_PBEsol_eV_per_nm": 0.04, "part of the line that is screening by the other layers, in the continuum model, eV": -0.22}], "the_same_atoms_in_the_clean_stack": [{"atom": "Si112", "place": "1.0 Å into the Si from interface 1", "bonds_angstrom": {"O161": 1.65, "Si119": 2.347, "Si101": 2.377, "Si109": 2.386}, "iao_charge": 0.51, "Si 2p shift, eV": {"HSE06": 0.83, "r²SCAN": 0.83, "PBEsol": 0.74}, "parts_of_PBEsol's_shift_eV": {"initial_state": 0.37, "final_state": 0.37}}, {"atom": "Si137", "place": "0.8 Å into the amorphous SiO₂ from interface 1", "bonds_angstrom": {"O166": 1.59, "O179": 1.615, "O205": 1.62, "O161": 1.621}, "iao_charge": 1.81, "Si 2p shift, eV": {"HSE06": 3.12, "r²SCAN": 3.24, "PBEsol": 2.87}, "parts_of_PBEsol's_shift_eV": {"initial_state": 1.14, "final_state": 1.73}}, {"atom": "O166", "place": "2.3 Å into the amorphous SiO₂ from interface 1", "bonds_angstrom": {"Si137": 1.59, "Si159": 1.594}, "bond_angles_degrees": [162], "iao_charge": -0.92, "O 1s shift, eV": {"HSE06": -0.24, "r²SCAN": -0.23, "PBEsol": -0.23}, "parts_of_PBEsol's_shift_eV": {"initial_state": -0.06, "final_state": -0.17}}], "with_the_defect": [{"charge": "0", "net_spin_moment_mu_B": 0, "Fermi levels at which our DFT code's HSE06 has it lowest of the charges that stayed at the defect, in eV over the valence edge of Si where that layer comes nearest, in a gap of 1.13 eV": [0.0, 1.13], "place": "0.2 Å into the amorphous SiO₂ from interface 1", "new_bonds_angstrom": {"Si112–Si137": 2.43}, "atoms_with_a_hole": [{"atom": "Si112", "which": "1.4 Å from the defect's centre", "place": "0.8 Å into the Si from interface 1", "bonds_angstrom": {"Si119": 2.351, "Si101": 2.392, "Si137": 2.433, "Si109": 2.442}, "iao_charge": -0.19, "Si 2p shift, eV": {"HSE06": 0.08, "r²SCAN": 0.06, "PBEsol": 0.07}, "parts_of_PBEsol's_shift_eV": {"initial_state": -0.03, "final_state": 0.1}, "change_eV": {"HSE06": -0.75, "r²SCAN": -0.77, "PBEsol": -0.67}, "parts_of_PBEsol's_change_eV": {"initial_state": -0.41, "final_state": -0.26}, "size_check_eV": 0.01}, {"atom": "Si137", "which": "1.3 Å from the defect's centre", "place": "0.6 Å into the amorphous SiO₂ from interface 1", "bonds_angstrom": {"O166": 1.615, "O179": 1.631, "O205": 1.64, "Si112": 2.433}, "iao_charge": 1.47, "Si 2p shift, eV": {"HSE06": 2.45, "r²SCAN": 2.53, "PBEsol": 2.24}, "parts_of_PBEsol's_shift_eV": {"initial_state": 1.2, "final_state": 1.04}, "change_eV": {"HSE06": -0.67, "r²SCAN": -0.71, "PBEsol": -0.63}, "parts_of_PBEsol's_change_eV": {"initial_state": 0.06, "final_state": -0.69}, "size_check_eV": 0.01}, {"atom": "O166", "which": "2.2 Å from the defect's centre", "place": "2.2 Å into the amorphous SiO₂ from interface 1", "bonds_angstrom": {"Si159": 1.614, "Si137": 1.615}, "bond_angles_degrees": [152], "iao_charge": -0.91, "O 1s shift, eV": {"HSE06": -0.35, "r²SCAN": -0.34, "PBEsol": -0.35}, "parts_of_PBEsol's_shift_eV": {"initial_state": 0.18, "final_state": -0.53}, "change_eV": {"HSE06": -0.11, "r²SCAN": -0.12, "PBEsol": -0.12}, "parts_of_PBEsol's_change_eV": {"initial_state": 0.24, "final_state": -0.36}, "size_check_eV": 0.0}], "near_atoms_angstrom": {"Si137": [-0.41, 1.2, 0.39], "Si112": [0.89, -0.29, -1.03], "O166": [-0.01, 1.09, 1.95], "O179": [-2.02, 1.09, 0.15], "O205": [-0.01, 2.73, -0.03], "Si101": [-0.42, -0.49, -3.02], "Si119": [2.42, 1.47, -1.28], "O177": [-0.53, -2.43, 2.16], "Si109": [2.16, -2.38, -1.02], "O170": [-2.2, -2.61, 0.21], "Si120": [-3.08, 1.29, -1.11], "Si117": [0.88, 3.23, -1.35], "O186": [3.26, 1.62, 0.14], "Si159": [0.17, 1.74, 3.42], "Si155": [-1.2, -3.48, 1.13], "Si98": [-1.85, 1.38, -3.11], "O197": [3.1, -2.63, 0.31]}, "PBEsol's initial-state changes of the near atoms' lines, with no hole, eV": {"Si137 2p": 0.06, "Si112 2p": -0.41, "O166 1s": 0.24, "O179 1s": 0.15, "O205 1s": 0.02, "Si101 2p": 0.14, "Si119 2p": 0.03, "O177 1s": 0.05, "Si109 2p": 0.29, "O170 1s": 0.05, "Si120 2p": 0.06, "Si117 2p": -0.06, "O186 1s": -0.01, "Si159 2p": 0.11, "Si155 2p": 0.0, "Si98 2p": -0.07, "O197 1s": 0.07}}], "agreement_of_the_functionals_on_the_changes": {"margin": 0.1, "all methods": {"on_each_atom's_sign": {"agree": 3, "disagree": 0}, "on_each_pair's_order": {"agree": 2, "disagree": 0, "too_close_to_tell": 1}}, "r²SCAN against HSE06": {"on_each_atom's_sign": {"agree": 3, "disagree": 0}, "on_each_pair's_order": {"agree": 2, "disagree": 0, "too_close_to_tell": 1}, "mean_difference": -0.0233, "mean_absolute_difference_as_percent_of_the_mean_size": 4.6, "mean_absolute_difference_in_changes_between_atoms_as_percent_of_their_mean_size": 4.7}, "PBEsol against HSE06": {"on_each_atom's_sign": {"agree": 3, "disagree": 0}, "on_each_pair's_order": {"agree": 2, "disagree": 0, "too_close_to_tell": 1}, "mean_difference": 0.0367, "mean_absolute_difference_as_percent_of_the_mean_size": 8.5, "mean_absolute_difference_in_changes_between_atoms_as_percent_of_their_mean_size": 14.1}}, "median minutes for one hole on 32 CPUs, with each functional starting from the last one's orbitals": {"PBEsol": 2.9, "r²SCAN": 4.0, "HSE06": 13.0}, "run_times": ["single points of the ground state in VASP, in PBEsol, then r²SCAN, then HSE06, 2 runs (230 to 231 atoms): 1,434 to 2,261 s each on 32 vCPUs (AMD EPYC).", "single points with a core hole in VASP, in PBEsol, then r²SCAN, then HSE06, 13 runs (230 to 231 atoms): 803 to 1,592 s each on 32 vCPUs (AMD EPYC, Intel Xeon)."]}